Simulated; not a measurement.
{"formula": "Ra3SrS4", "space_group": "Cmmm", "property": "spin–orbit splittings at the band edges", "method": {"name": "r²SCAN with spin–orbit coupling", "program": "dft", "known_error": "In our tests on 11 semiconductors with no atom heavier than tellurium, r²SCAN's split-off energies were typically 5% under the measured ones (in Carrier and Wei, arXiv:cond-mat/0403409), while its gaps are usually too narrow, and its spin splittings have had only one test against measurement (Sakano et al., arXiv:1205.3005)."}, "notes": ["The bands, and so the gap, were made self-consistent with spin–orbit coupling, with no atom moved.", "The crystal has an inversion, which with time reversal keeps every level twofold, so no band's spins are split.", "Coordinates of k are in the reciprocal axes of the conventional cell.", "The remaining notes are on the crystal's structure and ground state.", "Nearly all the compounds of Ra from which the hull is built are copies of like elements' compounds, so a missing competing phase is likelier than usual.", "The gap in r²SCAN+rVV10 is typically 20 to 30% too narrow, by our tests.", "With spin–orbit coupling a gap in r²SCAN+rVV10 is usually too narrow, so it needn't be nearer the real one than the gap without."], "structure": {"cell": {"a": 9.138, "b": 12.9, "c": 4.559}, "sites": [["Ra", "2a", 0, 0, 0], ["Ra", "4f", 0.25, 0.25, 0.5], ["Sr", "2b", 0.5, 0, 0], ["S", "4h", 0.2636, 0, 0.5], ["S", "4i", 0, 0.2578, 0]], "relaxed_in": "r²SCAN+rVV10", "starting_structure": "a guess, made by putting other elements into another crystal's structure, with its cell estimated from like compounds, by learned potentials and a fit to DFT's volumes"}, "values": {"r²SCAN_gap_without_the_coupling_eV": 2.62, "r²SCAN_gap_with_the_coupling_eV": 2.4, "valence_top_at": "zone-boundary point k = (0, 1, 0.5)", "conduction_bottom_at": "zone-boundary point k = (0, 1, 0.5)", "valence_split_off_energy_eV": 0.58, "valence_spin_splitting_meV": 0, "valence_spin_splitting_coefficient_α_eV_Å": 0, "conduction_spin_splitting_meV": 0, "conduction_spin_splitting_coefficient_α_eV_Å": 0}, "ground_state": {"method": "r²SCAN+rVV10", "program": "dft", "energy_above_hull_meV_per_atom": 33, "magnetic_order": "none"}, "notes_on_the_results": {"notes": ["Without the coupling, the valence edge at the zone-boundary point k = (0, 1, 0.5) has three levels within 6.3 meV. With it, the second pair of levels there lies 8.6 meV lower than the first, and the third 587 meV lower. That fits one threefold level which the crystal field has split, with a split-off energy of 583 meV, though the levels' orbitals weren't examined.", "Without the coupling, the conduction edge isn't a threefold level that lies clear of the other bands, so it gets no split-off energy."]}, "run_times": {"this_property": ["r²SCAN single point, 2 runs (8 atoms): 5 s (32 k-points) and 10 s (128 k-points) on 4 vCPUs (AMD EPYC).", "r²SCAN single point with band energies, 2 runs (8 atoms, 32 k-points): 7 s (bands at 13 k-points) and 26 s (bands at 63 k-points) on 4 vCPUs.", "r²SCAN+SOC single point with band energies (8 atoms, 32 k-points, with a search for the band edges over many further k-points): 2.4 min on 16 vCPUs (Intel Xeon).", "Together these used 42 vCPU-minutes."]}}